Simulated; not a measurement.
{"formula": "CuAsOSe", "space_group": "P2_1", "property": "effective masses", "method": {"name": "r²SCAN without spin–orbit coupling or phonons, as the bare bands' conductivity masses, averaged over each edge's carriers at 300 K", "program": "The DFT code and BoltzTraP2 26.3.1"}, "notes": ["A carrier's mass is the harmonic mean over directions.", "The distance to the next band is the least at one k-point, among the states within 0.1 eV of the edge.", "Values are capped at 50 mₑ. A heavier mass is only rough, and the interpolation's noise can make it far too light.", "Coordinates of k are in the reciprocal axes of the conventional cell.", "The remaining notes are on the crystal's structure and ground state.", "r²SCAN puts Cu's and Ag's filled d levels too high, so such a compound's gap is typically 0.6 to 1.1 eV too narrow, and can close."], "caution": "Some of these results are doubtful; see the notes after them.", "structure": {"cell": {"a": 6.428, "b": 4.37, "c": 10.616, "beta": 89.7}, "sites": [["Cu", "2a", 0.028, 0, 0.0753], ["Cu", "2a", 0.3506, 0.764, 0.9642], ["As", "2a", 0.1614, 0.368, 0.4606], ["As", "2a", 0.3985, 0.1249, 0.707], ["O", "2a", 0.0958, 0.973, 0.4816], ["O", "2a", 0.3003, 0.4248, 0.6058], ["Se", "2a", 0.0804, 1.0129, 0.8377], ["Se", "2a", 0.4117, 0.9856, 0.1618]], "relaxed_in": "r²SCAN", "starting_structure": "a calculated one from the Open Quantum Materials Database"}, "values": {"electron_mass_mₑ": 1.1, "electron_masses_by_direction_mₑ": {"at 20° from the normal to the bc plane": 0.88, "along b": 1.2, "at 20° from c": 1.4}, "electron_density_of_states_mass_mₑ": 1.7, "effective_density_of_conduction_states_at_300_K_per_cm3": 5.6e+19, "conduction_bottom_at": "near k = (0.19, 0, 0.44)", "distance_to_the_next_conduction_band_eV": 0.15, "hole_mass_mₑ": 1.4, "hole_masses_by_direction_mₑ": {"along b": 0.57, "along a": 2.8, "along c": "over 50"}, "hole_density_of_states_mass_mₑ": 2.6, "effective_density_of_valence_states_at_300_K_per_cm3": 1e+20, "valence_top_at": "zone-boundary point k = (0, 0, 0.5)", "distance_to_the_next_valence_band_eV": 0.12}, "ground_state": {"method": "r²SCAN", "program": "dft", "energy_above_hull_meV_per_atom": 83, "magnetic_order": "none"}, "notes_on_the_results": {"notes": ["Holes, whose edge lies at the zone-boundary point k = (0, 0, 0.5): 0.57 mₑ along b, 2.78 along a and 74 along c, with a harmonic mean of 1.41. Their density-of-states mass, with all bands and valleys, is 2.58 mₑ. At the edge's own wavevector, the next band lies 0.21 eV lower. Among the states within 0.1 eV of the edge, that vertical distance falls to about 0.12 eV.", "The gap of these bands, 0.93 eV, is well under HSE06's with spin–orbit coupling, 1.64, so their edges may be other states than the real ones, or have other shapes.", "The remaining notes are on the crystal's structure and ground state.", "The crystal's relaxation moved far from the starting structure."], "on_the_method": {"known_error": "These bands' gap is far from HSE06's, which our tests don't cover, and a light band's mass can then be off by a factor of two or more."}}, "run_times": {"this_property": ["r²SCAN single point with band energies, 6 runs (16 atoms, 80 k-points): from 21 s (bands at 56 k-points) to 65 s (bands at 320 k-points) on 16 vCPUs (AMD EPYC), summing to 4.7 min.", "r²SCAN single point with band energies (16 atoms, 80 k-points, bands at 1 k-point): 27 s on 4 vCPUs (AMD EPYC).", "BoltzTraP2, band interpolation and Boltzmann transport (16 atoms, 4 bands, 803 irreducible k-points): 25 s on 4 vCPUs (AMD EPYC).", "Together these used 78 vCPU-minutes."]}}